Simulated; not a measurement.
{"formula": "NaGaCl4", "space_group": "P2_12_12_1", "property": "electric field gradients and quadrupole couplings", "method": {"name": "r²SCAN+rVV10", "program": "dft", "known_error": "In our tests on 74 crystals, 83 quadrupole couplings of various elements lay typically 10% from the measured ones, and within 25% four times in five, though small ones can be far off."}, "notes": ["The gradients are for atoms at rest. Vzz is the tensor's principal value of largest size. A coupling is the size of eQVzz/h, for the isotope's tabulated quadrupole moment Q (Stone, IAEA, INDC(NDS)-0833, 2021). A site's number counts its element's sites in the structure's order.", "The remaining notes are on the crystal's structure and ground state.", "The gap of a halide in r²SCAN+rVV10 is typically 25 to 35% too narrow, by our tests."], "values": {"sites": {"Na": {"Vzz_1e21_V_per_m2": -0.47, "asymmetry": 0.14, "isotope": "23Na", "quadrupole_coupling_size_MHz": 1.17, "highest_NQR_line_MHz": 0.587}, "Ga": {"Vzz_1e21_V_per_m2": 1.25, "asymmetry": 0.49, "isotope": "69Ga", "quadrupole_coupling_size_MHz": 5.17, "highest_NQR_line_MHz": 2.69}, "Cl1": {"Vzz_1e21_V_per_m2": 17.4, "asymmetry": 0.19, "Vzz_axis": "towards a neighbouring Ga", "isotope": "35Cl", "quadrupole_coupling_size_MHz": 34.4, "highest_NQR_line_MHz": 17.3}, "Cl2": {"Vzz_1e21_V_per_m2": 16.9, "asymmetry": 0.25, "Vzz_axis": "towards a neighbouring Ga", "isotope": "35Cl", "quadrupole_coupling_size_MHz": 33.5, "highest_NQR_line_MHz": 16.9}, "Cl3": {"Vzz_1e21_V_per_m2": 16.5, "asymmetry": 0.29, "Vzz_axis": "towards a neighbouring Ga", "isotope": "35Cl", "quadrupole_coupling_size_MHz": 32.6, "highest_NQR_line_MHz": 16.5}, "Cl4": {"Vzz_1e21_V_per_m2": 17.4, "asymmetry": 0.27, "Vzz_axis": "along a (towards a neighbouring Ga)", "isotope": "35Cl", "quadrupole_coupling_size_MHz": 34.4, "highest_NQR_line_MHz": 17.4}}}, "structure": {"cell": {"a": 6.125, "b": 9.675, "c": 10.06}, "sites": [["Na", "4a", 0.0594, 0.0373, 0.3684], ["Ga", "4a", 0.0339, 0.7369, 0.7128], ["Cl", "4a", 0.1371, 0.5586, 0.5966], ["Cl", "4a", 0.1722, 0.7293, 0.913], ["Cl", "4a", 0.1751, 0.9246, 0.6245], ["Cl", "4a", 0.1769, 0.7568, 0.2844]], "relaxed_in": "r²SCAN+rVV10", "starting_structure": "a calculated one from the Materials Project"}, "ground_state": {"method": "r²SCAN+rVV10", "program": "dft", "energy_above_hull_meV_per_atom": 0, "magnetic_order": "none"}, "notes_on_the_results": {"notes": ["By Löwdin's projections, Cl1's p orbital along the axis of Vzz holds 1.62 electrons, and the two across it 1.92 each on average; Cl2's p orbital along the axis of Vzz holds 1.63 electrons, and the two across it 1.92 each on average; Cl4's p orbital along the axis of Vzz holds 1.62 electrons, and the two across it 1.92 each on average. These counts move charge from anions to cations, so they compare only between sites with like neighbours, and to about 0.03 electron. In our tests such counts followed large changes of a gradient, but not always those of about 10%."]}, "run_times": {"this_property": ["r²SCAN+rVV10 single point with electric field gradients (24 atoms, 72 k-points): 15 s on 16 vCPUs (AMD EPYC).", "r²SCAN+rVV10 single point (24 atoms, 72 k-points): 26 s on 16 vCPUs (AMD EPYC).", "Together these used 11 vCPU-minutes."]}}